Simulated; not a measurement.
{"formula": "Fr2AgInF6", "space_group": "Fm-3m", "property": "refractive index and optical absorption", "method": {"name": "r²SCAN by independent particles, moved to HSE06's gap, without excitons, local fields, phonons or spin–orbit coupling", "program": "dft", "known_error": "In our tests on 54 crystals with direct gaps over 1.2 eV, it missed the refractive index measured below the gap by 3% on average, while Abbe numbers were about a quarter too high, and absorption near the edge was often only half the measured."}, "notes": ["The onsets rest on HSE06's gap, which is too narrow in such halides, and leave out excitons, which lower a real edge and so take back part of that error. In our tests on five, that gap lay from 1.5 eV under the measured edge of absorption to 0.3 above it.", "The remaining notes are on the crystal's structure and ground state.", "Nearly all the compounds of Fr from which the hull is built are copies of like elements' compounds, so a missing competing phase is likelier than usual.", "r²SCAN puts Cu's and Ag's filled d levels too high, so such a compound's gap is typically 1 to 2 eV too narrow, and can close."], "caution": "Some of these results are doubtful; see the notes after them.", "values": {"refractive_index_at_long_wavelengths": 1.61, "electronic_permittivity": 2.58, "refractive_index_at_589_nm": 1.62, "abbe_number": 63, "onset_of_direct_absorption_at_1_per_μm_eV": 5.21, "onset_above_band_gap_eV": 1.1, "onset_of_direct_absorption_at_10_per_μm_eV": 6.76, "direct_absorption_at_589_nm_per_μm": 0, "efficiency_of_an_ideal_solar_cell_0.5_μm_thick_by_direct_absorption_percent": 0.0}, "structure": {"cell": {"a": 9.139}, "sites": [["Fr", "8c", 0.25, 0.25, 0.25], ["Ag", "4a", 0, 0, 0], ["In", "4b", 0.5, 0.5, 0.5], ["F", "24e", 0.2711, 0, 0]], "relaxed_in": "r²SCAN", "starting_structure": "a guess, made by putting other elements into another crystal's structure, with its cell estimated from like compounds, by learned potentials and a fit to DFT's volumes"}, "ground_state": {"method": "r²SCAN", "program": "dft", "energy_above_hull_meV_per_atom": 0, "magnetic_order": "none"}, "notes_on_the_results": {"notes": ["Every transition is moved up by 1.38 eV, which makes the least direct gap 4.11 eV, as in HSE06. That is also its band gap.", "The transition across r²SCAN's least direct gap, at Γ, is forbidden or nearly so: its Kane energy 2|p|²/m is under 0.01 eV. The first transition at that point whose mean Kane energy is 1 eV or more lies 2.41 eV higher.", "Direct absorption that is under 1 per μm, but can still matter in a thick piece, begins at the least direct gap of 4.11 eV.", "Up to 11 eV, the mean ε₂, smoothed by 0.1 eV, has peaks of 1.2 at 7.1 eV and 1.5 at 9.6 eV.", "Spin–orbit coupling, which is left out, narrows the least direct gap by 0.06 eV, and may move the onsets by as much."]}, "run_times": {"this_property": ["HSE06 single point (10 atoms, 4×4×4 k-mesh): 15 s on 16 vCPUs (Intel Xeon).", "r²SCAN single point with independent-particle optics, 2 runs (10 atoms, 5×5×5 k-mesh): 14 s (1 k-point for the optics, 19 empty bands) and 79 s (38 empty bands, k·p interpolation between the k-points) on 4 vCPUs (Intel Xeon).", "Together these used 10 vCPU-minutes."]}}